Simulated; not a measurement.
{"formula": "BaMnO2Cl", "space_group": "Cmcm", "property": "magnetic ground state among collinear orders", "method": {"name": "r²SCAN+U (U = 1.7 eV on Mn)", "program": "dft", "known_error": "On oxides and halides with a U in our tests, it told rightly whether a magnet has a net moment or is an antiferromagnet in 158 of 184, missed measured ordered moments by 0.3 μB on average, and gave an order to 10 of 11 that really have none. Its competing phases and elements may have used any of our builds. Put on one zero, their energies agreed within 0.13 meV per atom in nine of ten, but about one magnetic run in fifty ended in another state."}, "notes": ["The moments are spins alone, and a site's is that within a sphere whose radius is about 0.4 of its atom's shortest bond.", "In our tests on oxides, the gap in r²SCAN with a U missed measured ones by 0.5 eV on average, and was about as often too wide as too narrow."], "caution": "Some of these results are doubtful; see the notes after them.", "structure": {"cell": {"a": 5.96, "b": 12.606, "c": 5.507}, "sites": [["Ba", "4c", 0, 0.1261, 0.25], ["Mn", "4c", 0, 0.4963, 0.25], ["O", "8e", 0.2836, 0, 0], ["Cl", "4c", 0, 0.735, 0.25]], "relaxed_in": "r²SCAN+U (U = 1.7 eV on Mn)", "starting_structure": "a calculated one from the Alexandria database"}, "values": {"magnetic_order": "antiferromagnetic", "kind_of_order_is_decided_in_this_method": true, "net_moment_μB_per_formula_unit": 0.0, "site_moments_μB": {"Mn": [3.22, -3.22]}, "list_of_orders": [{"order": "spins opposed in all of the Mn–Mn pairs at 2.77 Å, all at 5.95 Å and half at 6.96 Å", "energy_meV_per_magnetic_atom": -43}, {"order": "spins opposed in all of the Mn–Mn pairs at 2.77 Å, none at 5.95 Å and all at 6.96 Å", "energy_meV_per_magnetic_atom": -43}, {"order": "the ground state's order (spins opposed in all of the Mn–Mn pairs at 2.77 Å, none at 5.95 Å and none at 6.96 Å)", "energy_meV_per_magnetic_atom": -43}, {"order": "spins opposed in half of the Mn–Mn pairs at 2.77 Å, all at 5.95 Å and half at 6.96 Å", "energy_meV_per_magnetic_atom": -24}, {"order": "parallel spins", "energy_meV_per_magnetic_atom": 0}]}, "ground_state": {"method": "r²SCAN+U", "program": "dft", "energy_above_hull_meV_per_atom": 0}, "notes_on_the_results": {"notes": ["By their coarse meshes of k-points, the list's energies can be several meV off.", "Spins are opposed in all of the Mn–Mn pairs at 2.76 Å. The spins form alternating (001) layers, 2.8 Å apart.", "This is the lowest state found from nine collinear starts. The list's distances and energies, per Mn, are from rougher runs with fewer k-points, on the structure relaxed from parallel spins. With the two compared states relaxed and with the full k-points, this state lies 44 meV per Mn below parallel spins. The order that is lowest in the list has no final run to set against this one, so the pattern of the opposed spins is in doubt. The list leaves out further states, from −24 up.", "The electrons with a U may settle in several states, and this is the lowest that a search found in this cell."]}}